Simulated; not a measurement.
{"formula": "Ti2NiGa", "space_group": "P4/mmm", "property": "relaxed structure and formation energy", "method": {"name": "r²SCAN", "program": "dft", "known_error": "On magnetic metals in our tests, it missed measured formation enthalpies by 0.08 eV per atom and volumes by 2% on average. Its competing phases and elements may have used any of our builds. Put on one zero, their energies agreed within 0.13 meV per atom in nine of ten, but about one magnetic run in fifty ended in another state."}, "notes": ["A learned potential took the relaxation's first steps, and DFT finished it. No distortion of lower symmetry was looked for, except any that an order of spins or orbitals brings, so the crystal may be unstable against one.", "The hull is built from a list of measured and predicted phases of these elements, in the same method. Most of those were relaxed by a learned potential and then loosely by DFT, which in a few left the potential's cell as it was.", "In our tests the cohesive energies of 22 transition metals missed by 0.4 eV per atom on average, and a compound carries its elements' errors in proportion.", "The states at the Fermi level are averaged over about 0.1 eV.", "The formation energy is relative to ω-Ti (lower in r²SCAN than its usual form), ferromagnetic fcc Ni and α-Ga.", "r²SCAN can give a metal moments that are too large, or that the real one lacks, and can choose the wrong order."], "caution": "Some of these results are doubtful; see the notes after them.", "values": {"formation_energy_eV_per_atom": -0.423, "energy_above_hull_meV_per_atom": 78, "cohesive_energy_eV_per_atom": 4.64, "band_gap_eV": 0.0, "states_at_fermi_level_per_eV_per_atom": 0.52, "unenhanced_sommerfeld_coefficient_mJ_per_K2_per_mol_of_atoms": 1.23, "density_g_per_cm3": 6.45, "volume_Å3_per_atom": 14.43, "magnetic_order": "ferrimagnetic", "kind_of_order_is_decided_in_this_method": false, "net_moment_μB_per_formula_unit": 0.16, "dimensions_of_bonding": 3, "is_polar": false, "nearest_neighbours_Å": {"Ti–Ni": 2.62, "Ga–Ga": 2.76}, "neighbours": {"Ti": "4 Ni at 2.62 Å, 4 Ti at 2.76 Å and 4 Ga at 2.83 Å [cuboctahedron]", "Ni": "8 Ti at 2.62 Å and 4 Ni at 2.76 Å [cuboctahedron]", "Ga": "4 Ga at 2.76 Å and 8 Ti at 2.83 Å [cuboctahedron]"}, "shortest_distances_of_other_pairs_Å": {"Ni–Ga": 3.8}, "lowest_mixture_of_other_formulas": [{"formula": "Ti2Ni2Ga", "space_group": "P4_2/mnm", "share_of_atoms": 0.5, "formation_energy_eV_per_atom": -0.515, "structure_is_by_analogy": true}, {"formula": "Ti5Ga3", "space_group": "I4/mcm", "share_of_atoms": 0.4, "formation_energy_eV_per_atom": -0.507, "structure_is_from": "the Materials Project"}, {"formula": "TiNi", "space_group": "Cmcm", "share_of_atoms": 0.1, "formation_energy_eV_per_atom": -0.4, "structure_is_from": "the Materials Project"}], "energy_above_that_mixture_meV_per_atom": 78}, "structure": {"cell": {"a": 2.756, "c": 7.598}, "sites": [["Ti", "2g", 0, 0, 0.2297], ["Ni", "1c", 0.5, 0.5, 0], ["Ga", "1d", 0.5, 0.5, 0.5]], "relaxed_in": "r²SCAN", "before_relaxation": {"source": "a calculated one from the Alexandria database", "space_group": "P4/mmm", "cell": {"a": 2.831, "c": 7.31}, "sites": [["Ti", "2g", 0, 0, 0.2309], ["Ni", "1c", 0.5, 0.5, 0], ["Ga", "1d", 0.5, 0.5, 0.5]]}}, "notes_on_the_results": {"notes": ["Another structure of this formula, one from the Materials Project in space group F-43m, lies 61 meV per atom above the crystal.", "The magnetic order is undecided, since most of the net moment is that of Ni spins, alone or in chains or layers, on which the other spins' couplings largely cancel, and no order was obtained that differs only in that these alternate."]}, "run_times": {"relaxation_and_ground_state": ["The learned potential PET-OMat, first guess at the structure, which DFT may not use (4 atoms): 10 s on 4 vCPUs (AMD EPYC).", "r²SCAN single point, 16 runs: from 6 s (4 atoms, 768 k-points, light settings) to 24 s (8 atoms, 384 k-points, spin-polarised, light settings) on 4 vCPUs (AMD EPYC), summing to 3.7 min.", "r²SCAN single point, 3 runs (8 atoms, spin-polarised): from 9 s (384 k-points, light settings) to 16 s (400 k-points, light settings) on 16 vCPUs, summing to 38 s.", "r²SCAN relaxation, 2 runs (4 atoms, spin-polarised): 22 s (726 k-points, 5 steps) and 35 s (845 k-points, 12 steps) on 4 vCPUs (AMD EPYC).", "r²SCAN relaxation, 3 runs (spin-polarised): from 14 s (4 atoms, 3,468 k-points, 6 steps) to 30 s (4 atoms, 3,468 k-points, 4 steps) on 16 vCPUs, summing to 63 s.", "r²SCAN single point with band energies (4 atoms, 3,468 k-points, bands at 333 k-points, spin-polarised): 25 s on 16 vCPUs (AMD EPYC).", "Together these used 53 vCPU-minutes."]}}